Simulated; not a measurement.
{"formula": "Sc4Mg3Rh", "space_group": "P4/mmm", "property": "magnetic moments under pressure", "method": {"name": "r²SCAN, from cells of slightly less and more volume with the shape and atoms relaxed, at 0 K", "program": "dft", "known_error": "In our tests of r²SCAN on three strongly magnetic metals, the net moment's fall with pressure was within 12% of the measured one in two of them, but three times too small in YFe₂, and in 29 crystals whose d ln m/d ln V was 1 or more, another meta-GGA found no magnetic order in half, and typically differed by a factor of two in the rest."}, "caution": "Some of these results are doubtful; see the notes after them.", "values": {"log_moment_slope_with_log_volume": null, "hydrostatic_bulk_modulus_GPa": 54.1}, "structure": {"cell": {"a": 3.328, "c": 15.595}, "sites": [["Sc", "2g", 0, 0, 0.1339], ["Sc", "2g", 0, 0, 0.4025], ["Mg", "1c", 0.5, 0.5, 0], ["Mg", "2h", 0.5, 0.5, 0.265], ["Rh", "1d", 0.5, 0.5, 0.5]], "relaxed_in": "r²SCAN", "starting_structure": "a calculated one from the Alexandria database"}, "ground_state": {"method": "r²SCAN", "program": "dft", "energy_above_hull_meV_per_atom": 16, "magnetic_order": "antiferromagnetic", "kind_of_order_is_decided_in_this_method": false}, "notes_on_the_results": {"notes": ["With 2% less and more volume (steps of 0.02 in ln V), and the shape and atoms relaxed, in the same magnetic order, the pressure changes by +1.14 and −1.02 GPa, which is a bulk modulus of 54.1 GPa. Each 1% of volume changes a by 0.02% and c by 0.97%.", "The integral of the spin density's size, which is 0.13 μB per atom, changes by −1.48% when squeezed and by −0.19% when stretched. Those make no single slope, as where the spin state changes. The squeezed side alone gives a d ln m/d ln V of 0.74 and the stretched side −0.10, and neither counts as a result.", "The remaining notes are on the crystal's structure and ground state.", "The magnetic order is undecided, since the lowest states are too close to rank with confidence. DFT often gives a metal weak moments that the real one lacks, so this one's may not be real."]}, "run_times": {"this_property": ["r²SCAN relaxation in a fixed cell, 7 runs (8 atoms, 484 k-points, spin-polarised): from 23 s (1 step) to 65 s (4 steps) on 16 vCPUs (AMD EPYC), summing to 4.4 min."]}}